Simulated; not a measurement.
{"formula": "BaGaGeH", "space_group": "P3m1", "property": "electric field gradients and quadrupole couplings", "method": {"name": "r²SCAN", "program": "dft", "known_error": "In our tests on 74 crystals, 83 quadrupole couplings of various elements lay typically 10% from the measured ones, and within 25% four times in five, though small ones can be far off."}, "notes": ["The gradients are for atoms at rest. Vzz is the tensor's principal value of largest size. A coupling is the size of eQVzz/h, for the isotope's tabulated quadrupole moment Q (Stone, IAEA, INDC(NDS)-0833, 2021).", "Our tests had no ²H."], "structure": {"cell": {"a": 4.326, "c": 5.252}, "sites": [["Ba", "1a", 0, 0, 0], ["Ga", "1b", "1/3", "2/3", 0.4523], ["Ge", "1c", "2/3", "1/3", 0.5525], ["H", "1b", "1/3", "2/3", 0.1246]], "relaxed_in": "r²SCAN", "starting_structure": "a calculated one from the Materials Project"}, "values": {"sites": {"Ba": {"Vzz_1e21_V_per_m2": 4.01, "asymmetry": 0.0, "isotope": "137Ba", "quadrupole_coupling_size_MHz": 22.9, "highest_NQR_line_MHz": 11.4}, "Ga": {"Vzz_1e21_V_per_m2": 2.81, "asymmetry": 0.0, "Vzz_axis": "along c (towards a neighbouring H)", "isotope": "69Ga", "quadrupole_coupling_size_MHz": 11.6, "highest_NQR_line_MHz": 5.81}, "Ge": {"Vzz_1e21_V_per_m2": -9.68, "asymmetry": 0.0, "isotope": "73Ge", "quadrupole_coupling_size_MHz": 45.9, "highest_NQR_line_MHz": 7.65}, "H": {"Vzz_1e21_V_per_m2": 0.42, "asymmetry": 0.0, "isotope": "2H", "quadrupole_coupling_size_MHz": 0.029, "highest_NQR_line_MHz": 0.022}}}, "ground_state": {"method": "r²SCAN", "program": "dft", "energy_above_hull_meV_per_atom": 0, "magnetic_order": "none"}, "notes_on_the_results": {"notes": ["By Löwdin's projections, Ga's p orbital along the axis of Vzz holds 0.62 electrons, and the two across it 0.71 each on average. These counts move charge from anions to cations, so they compare only between sites with like neighbours, and to about 0.03 electron. In our tests an imbalance of under 0.2 electron followed the gradient poorly.", "The remaining notes are on the crystal's structure and ground state.", "At its size, the gap in r²SCAN is typically 20 to 40% too narrow, by our tests, and can be under half the real one."]}, "run_times": {"this_property": ["r²SCAN single point with electric field gradients (4 atoms, 525 k-points): 6 s on 4 vCPUs (AMD EPYC).", "r²SCAN single point (4 atoms, 525 k-points): 7 s on 4 vCPUs (AMD EPYC).", "Together these used 52 vCPU-seconds."]}}